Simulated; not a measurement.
{"formula": "Tl3CeSb2Se6", "space_group": "C2/m", "property": "electric field gradients and quadrupole couplings", "method": {"name": "r²SCAN+rVV10", "program": "dft", "known_error": "In our tests on 74 crystals, none a known magnet or with a U, 83 quadrupole couplings lay typically 10% from the measured ones, but small ones can be far off, and in four salts with nearly degenerate d orbitals Fe's Mössbauer splittings were mostly 1.6 to 3 times too large."}, "notes": ["The gradients are for atoms at rest. Vzz is the tensor's principal value of largest size. A coupling is the size of eQVzz/h, for the isotope's tabulated quadrupole moment Q (Stone, IAEA, INDC(NDS)-0833, 2021). A site's number counts its element's sites in the structure's order.", "Spin–orbit coupling is left out, which can move the gradients at and beside Tl, Ce and Sb. In our tests it moved some heavy elements' by next to nothing, and Bi's in Bi₂Se₃ by over half.", "We haven't compared a gradient at Tl1 and Tl2 with measurement, so the known error doesn't cover it.", "The gradients are those of the magnetic state, whose order, uneven filling of the orbitals or slight distortion can give a site a gradient or an asymmetry that the structure's symmetry forbids. Where it makes a site's atoms differ, the largest is given. An NQR line leaves out the hyperfine field of that order, which would split it.", "The remaining notes are on the crystal's structure and ground state.", "r²SCAN leaves the 4f electron of trivalent Ce at the Fermi level, which can make an insulator a metal. A partly filled 4f shell has several states in r²SCAN, and a calculation can end in one that is up to 0.1 eV per atom above the lowest.", "The ground state's two gaps alone don't show whether spin–orbit coupling has inverted the bands.", "Beside the open 4f shell of trivalent Ce, Eu or Yb, the gap in r²SCAN+rVV10 usually opens at the 4f levels, and was 4 to 8 times too narrow in our tests on five oxides.", "With spin–orbit coupling a gap in r²SCAN+rVV10 is usually too narrow, unless the bands are inverted, so it needn't be nearer the real one than the gap without.", "r²SCAN+rVV10 can choose the wrong magnetic order, or give one to a crystal that really has none."], "caution": "The crystal's structure or ground state is in some doubt; see the notes after the results.", "values": {"sites": {"Tl1": {"Vzz_1e21_V_per_m2": -6.25, "asymmetry": 0.14}, "Tl2": {"Vzz_1e21_V_per_m2": -6.02, "asymmetry": 0.01}, "Ce": {"Vzz_1e21_V_per_m2": null}, "Sb": {"Vzz_1e21_V_per_m2": -2.07, "asymmetry": 0.26, "Vzz_axis": "at 55° to its shortest bond (to Se)", "isotope": "121Sb", "quadrupole_coupling_size_MHz": 27.2, "highest_NQR_line_MHz": 8.05}, "Se1": {"Vzz_1e21_V_per_m2": -17.5, "asymmetry": 0.17}, "Se2": {"Vzz_1e21_V_per_m2": -16.7, "asymmetry": 0.1}}}, "structure": {"cell": {"a": 7.329, "b": 12.662, "c": 7.928, "beta": 107.86}, "sites": [["Tl", "2a", 0, 0, 0], ["Tl", "4g", 0, 0.3366, 0], ["Ce", "2d", 0, 0.5, 0.5], ["Sb", "4h", 0, 0.1663, 0.5], ["Se", "4i", 0.2266, 0, 0.7087], ["Se", "8j", 0.2428, 0.3292, 0.714]], "relaxed_in": "r²SCAN+rVV10", "starting_structure": "a calculated one from the Alexandria database"}, "ground_state": {"method": "r²SCAN+rVV10", "program": "dft", "energy_above_hull_meV_per_atom": 8, "magnetic_order": "ferromagnetic", "kind_of_order_is_decided_in_this_method": false}, "notes_on_the_results": {"notes": ["In 10²¹ V/m², Vzz comes out as +3.94 (asymmetry 0.39) at Ce. That isn't given as a value, since the f shell may be partly filled, and this calculation can't be relied on for which of its orbitals are filled.", "By Löwdin's projections, Sb's p orbital along the axis of Vzz holds 0.80 electrons, and the two across it 0.79 each on average. These counts move charge from anions to cations, so they compare only between sites with like neighbours, and to about 0.03 electron. In our tests an imbalance of under 0.2 electron followed the gradient poorly.", "The remaining notes are on the crystal's structure and ground state.", "The magnetic order is undecided, since the lowest states are too close to rank with confidence. The spins lie 7.3 Å or more apart and hardly couple, so they would be paramagnetic at all but the lowest temperatures."]}, "run_times": {"this_property": ["r²SCAN+rVV10 single point with electric field gradients (12 atoms, 120 k-points, spin-polarised): 55 s on 16 vCPUs (Intel Xeon).", "r²SCAN+rVV10 single point (12 atoms, 120 k-points, spin-polarised): 48 s on 16 vCPUs (Intel Xeon).", "Together these used 27 vCPU-minutes."]}}